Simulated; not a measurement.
{"material": "Au on c-BN(001)", "family": "contacts to nitride semiconductors", "design": {"semiconductor": "c-BN", "face": "(001)", "contact": "Au"}, "name": "Au on c-BN(001)", "semiconductor": "c-BN", "semiconductor_face": "(001)", "contact": "Au", "contact_structure": "fcc", "contact_space_group": "Fm-3m", "spin": "none, so any magnetic order is left out", "terminating_element": null, "segregated_element": null, "method": "Periodic cells of alternating semiconductor and contact, each with two interfaces and its own orientation of the contact, which takes the strain. The learned potential PET-MAD chose each cell's endings and arrangement. Our DFT code then relaxed all but the semiconductor's middle in r²SCAN (PAW, 480 eV). A barrier joins r²SCAN's Fermi level to the bulk's HSE06 band edges through the electrostatic potential in that middle, with spin–orbit coupling in the valence edge. It and the interface energy are means of the cell's two interfaces. The interface energy is against the bulk semiconductor and the strained contact, whose strain energy is the learned potential's, at the chemical potentials given, and against the pure element for any added atoms. A relaxation has settled once its forces are under 0.12 eV/Å and the next step promises under 0.03 eV, or once they are under 0.35 eV/Å and two steps have gained under 0.03 eV.", "check_against_measurements": {"summary": "This method failed its comparison with measurements on such contacts. Against published electron barriers of 13 contacts on GaN and AlN, it was 1.16 eV off (root mean square), though studies of n-type and p-type layers differ by more than that among themselves. Within one study, the difference between two contacts was 1.00 eV off, which is worse than the 0.42 eV of predicting none. AlGaN₂, BN, most compounds and interface energies are unchecked. That comparison came before the search was made to favour stoichiometric faces, and a rerun of most of its cases was still worse than predicting none. The calculated gaps of GaN and AlN are 3.15 and 5.61 eV, against a measured 3.43 (Liu et al., MRS Proceedings) and 6.02 (Physical Review B 82, 075208, 2010). So these values are this method's, and aren't known to be a real contact's.", "properties": {}}, "notes": ["every interface is clean and at 0 K; the search lets the outer 3 to 4 Å of each crystal mix, which for a reactive metal can take up most or all of the contact, as that may be only 11 Å thick", "the search is short and can miss the lowest arrangement, and the barriers have no image lowering or band bending", "the k-mesh is shifted to leave out the zone's centre, so states at a band's very edge aren't sampled; a negative barrier means that the Fermi level lies in the band, and its size is rough", "VASP supplied the band edges' small steps from the k-mesh to the true extrema, and the spin–orbit shift"], "electron_barrier_eV": 3.03, "hole_barrier_eV": 2.75, "hse06_band_gap_eV": 5.78, "interface_energy_J_per_m2": 4.7, "values_are": "means over the cells", "cells_without_a_result": 0, "barrier_standard_error_eV": 0.18, "barrier_standard_error_is": "from the difference between a cell's two interfaces", "chemical_potentials_against_the_elements_eV": {"B": -1.32, "N": -1.32, "Au": 0.0}, "cells": [{"contact_face": "(111)", "contact_strains_percent": [6.0, -2.5], "area_angstrom2": 45.7, "formula": "Au35B69N63", "electron_barrier_eV": 3.11, "hole_barrier_eV": 2.67, "interface_energy_J_per_m2": 4.58, "rough_electron_barriers_at_the_semiconductors_upper_and_lower_faces_from_the_field_in_its_middle_eV": [3.49, 2.73], "k_mesh": [6, 4, 1], "largest_force_eV_per_angstrom": 0.325, "relaxation_settled": true, "thickest_mixed_layer_angstrom": 0.0, "contact_atoms": 35, "contact_atoms_over_3.6_angstrom_from_the_semiconductors": 24, "structure_from_the_learned_potential": {"lattice_angstrom": [[2.555, 5.11, 0.0], [-7.665, 2.555, 0.0], [-2.071, -1.894, 31.756]], "species": ["Au", "Au", "Au", "Au", "Au", "Au", "Au", "Au", "Au", "Au", "Au", "Au", "B", "B", "B", "B", "B", "B", "B", "N", "N", "N", "N", "N", "N", "N", "B", "B", "B", "B", "B", "B", "B", "N", "N", "N", "N", "N", "N", "N", "B", "B", "B", "B", "B", "B", "B", "N", "N", "N", "N", "N", "N", "N", "B", "B", "B", "B", "B", "B", "B", "N", "N", "N", "N", "N", "N", "N", "B", "B", "B", "B", "B", "B", "B", "N", "N", "N", "N", "N", "N", "N", "B", "B", "B", "B", "B", "B", "B", "N", "N", "N", "N", "N", "N", "N", "B", "B", "B", "B", "B", "B", "B", "N", "N", "N", "N", "N", "N", "N", "B", "B", "B", "B", "B", "B", "B", "N", "N", "N", "N", "N", "N", "N", "B", "B", "B", "B", "B", "B", "B", "N", "N", "N", "N", "N", "N", "N", "B", "B", "B", "B", "B", "B", "Au", "Au", "Au", "Au", "Au", "Au", "Au", "Au", "Au", "Au", "Au", "Au", "Au", "Au", "Au", "Au", "Au", "Au", "Au", "Au", "Au", "Au", "Au"], "cartesian_positions_angstrom": [[-1.295, 5.826, -11.64], [-2.52, 3.205, -11.504], [0.421, 3.224, -11.485], [-0.748, 0.676, -11.487], [-4.34, 5.833, -11.478], [-5.466, 3.227, -11.437], [0.162, 5.129, -9.297], [-2.7, 5.097, -9.296], [-3.945, 2.525, -8.986], [-1.178, 2.628, -8.981], [-6.78, 2.488, -8.911], [-6.002, 5.207, -8.901], [-2.559, 2.552, -7.242], [0.041, 2.562, -7.208], [-5.15, 2.54, -7.213], [-4.802, 5.112, -7.105], [-3.021, 5.105, -7.12], [2.24, 5.103, -7.101], [0.46, 5.108, -7.113], [-2.569, 3.819, -6.361], [-2.538, 1.288, -6.357], [-2.586, 6.388, -6.351], [0.03, 3.827, -6.345], [-5.118, 3.788, -6.318], [0.009, 1.318, -6.307], [-5.114, 6.382, -6.242], [-1.274, 3.841, -5.448], [-1.281, 6.371, -5.448], [-6.382, 3.83, -5.396], [-3.835, 3.791, -5.394], [-1.272, 1.316, -5.387], [1.286, 3.81, -5.373], [-3.842, 6.413, -5.37], [-1.277, 5.105, -4.543], [-1.285, 2.574, -4.518], [-3.83, 2.532, -4.52], [1.273, 5.118, -4.51], [-3.828, 5.094, -4.513], [-6.391, 5.105, -4.495], [-6.388, 2.563, -4.49], [2.558, 5.113, -3.595], [-0.005, 2.562, -3.603], [-5.109, 2.547, -3.603], [-5.109, 5.108, -3.597], [-0.003, 5.114, -3.606], [-2.557, 2.556, -3.607], [-2.552, 5.108, -3.608], [0.0, 1.278, -2.71], [0.0, 3.832, -2.71], [-5.11, 3.832, -2.71], [-5.11, 6.387, -2.71], [-2.555, 1.278, -2.71], [-2.555, 3.832, -2.71], [-2.555, 6.387, -2.71], [-3.832, 6.387, -1.807], [-6.387, 3.832, -1.807], [-1.278, 6.387, -1.807], [-3.832, 3.832, -1.807], [1.278, 3.832, -1.807], [-1.278, 1.278, -1.807], [-1.278, 3.832, -1.807], [-6.387, 2.555, -0.903], [-6.387, 5.11, -0.903], [-3.832, 2.555, -0.903], [-3.832, 5.11, -0.903], [1.278, 5.11, -0.903], [-1.278, 2.555, -0.903], [-1.278, 5.11, -0.903], [-2.555, 5.11, 0.0], [-5.11, 2.555, 0.0], [0.0, 5.11, 0.0], [-2.555, 2.555, 0.0], [-5.11, 5.11, 0.0], [0.0, 0.0, 0.0], [0.0, 2.555, 0.0], [-2.555, 6.387, 0.903], [-5.11, 3.832, 0.903], [-2.555, 1.278, 0.903], [-2.555, 3.832, 0.903], [-5.11, 6.387, 0.903], [0.0, 1.278, 0.903], [0.0, 3.832, 0.903], [-1.278, 3.832, 1.807], [-1.278, 6.387, 1.807], [1.278, 3.832, 1.807], [-1.278, 1.278, 1.807], [-3.832, 3.832, 1.807], [-3.832, 6.387, 1.807], [-6.387, 3.832, 1.807], [-1.278, 5.11, 2.71], [-3.832, 2.555, 2.71], [1.278, 5.11, 2.71], [-1.278, 2.555, 2.71], [-3.832, 5.11, 2.71], [-6.387, 2.555, 2.71], [-6.387, 5.11, 2.71], [-0.002, 2.55, 3.601], [0.002, 5.113, 3.605], [-5.11, 5.102, 3.603], [-0.002, -0.002, 3.607], [-2.55, 2.556, 3.609], [-2.553, 5.11, 3.611], [-5.11, 2.556, 3.605], [-2.547, 1.277, 4.512], [-5.113, 3.83, 4.515], [-2.543, 6.391, 4.514], [-2.557, 3.834, 4.517], [0.004, 3.831, 4.508], [-0.001, 1.276, 4.514], [-5.114, 6.379, 4.511], [-3.835, 3.83, 5.403], [-1.27, 3.828, 5.403], [-6.391, 3.831, 5.41], [1.276, 3.823, 5.41], [-3.816, 1.284, 5.406], [-3.83, 6.382, 5.404], [-1.276, 1.276, 5.408], [-1.254, 5.114, 6.301], [-6.4, 2.549, 6.31], [-3.832, 5.098, 6.305], [-3.824, 2.563, 6.31], [1.272, 2.56, 6.323], [-1.271, 2.54, 6.315], [1.285, 5.105, 6.333], [-2.562, 5.054, 7.191], [-5.094, 2.603, 7.196], [0.002, 0.008, 7.215], [0.009, 5.096, 7.208], [-0.001, 2.553, 7.229], [-5.091, 5.056, 7.234], [-2.563, 2.597, 7.232], [-2.464, 3.838, 8.048], [-5.191, 3.814, 8.054], [-2.549, 6.384, 8.09], [-2.582, 1.284, 8.163], [-5.072, 6.376, 8.164], [0.034, 3.838, 8.169], [-0.028, 1.269, 8.18], [-3.786, 6.552, 8.891], [-1.312, 6.199, 8.887], [-6.316, 3.8, 8.952], [-1.342, 3.851, 8.949], [1.316, 3.818, 9.035], [-1.311, 1.272, 9.044], [-1.613, 5.319, 10.725], [-6.157, 5.005, 10.728], [-1.495, 2.642, 10.741], [-6.051, 2.29, 10.757], [1.278, 5.096, 10.814], [-3.106, 3.997, 12.942], [-4.928, 6.373, 13.098], [-0.211, 3.961, 13.12], [-4.426, 1.48, 13.131], [-6.129, 3.807, 13.188], [-1.443, 1.387, 13.237], [-3.377, 5.613, 15.481], [-4.607, 3.054, 15.522], [0.053, 0.45, 15.55], [-0.387, 5.625, 15.534], [1.286, 3.034, 15.491], [-1.671, 3.088, 15.513], [-6.109, 2.193, 17.906], [-4.875, 4.767, 17.847], [-0.165, 2.19, 17.875], [-3.126, 2.191, 17.869], [1.138, 4.735, 17.899], [-1.851, 4.759, 17.858]]}, "structure_relaxed_in_r2scan": {"lattice_angstrom": [[2.555, 5.11, 0.0], [-7.665, 2.555, 0.0], [-2.139, -1.899, 31.5]], "species": ["Au", "Au", "Au", "Au", "Au", "Au", "Au", "Au", "Au", "Au", "Au", "Au", "B", "B", "B", "B", "B", "B", "B", "N", "N", "N", "N", "N", "N", "N", "B", "B", "B", "B", "B", "B", "B", "N", "N", "N", "N", "N", "N", "N", "B", "B", "B", "B", "B", "B", "B", "N", "N", "N", "N", "N", "N", "N", "B", "B", "B", "B", "B", "B", "B", "N", "N", "N", "N", "N", "N", "N", "B", "B", "B", "B", "B", "B", "B", "N", "N", "N", "N", "N", "N", "N", "B", "B", "B", "B", "B", "B", "B", "N", "N", "N", "N", "N", "N", "N", "B", "B", "B", "B", "B", "B", "B", "N", "N", "N", "N", "N", "N", "N", "B", "B", "B", "B", "B", "B", "B", "N", "N", "N", "N", "N", "N", "N", "B", "B", "B", "B", "B", "B", "B", "N", "N", "N", "N", "N", "N", "N", "B", "B", "B", "B", "B", "B", "Au", "Au", "Au", "Au", "Au", "Au", "Au", "Au", "Au", "Au", "Au", "Au", "Au", "Au", "Au", "Au", "Au", "Au", "Au", "Au", "Au", "Au", "Au"], "cartesian_positions_angstrom": [[-1.328, 5.882, -11.569], [-2.532, 3.255, -11.459], [0.418, 3.26, -11.453], [-0.791, 0.718, -11.408], [-4.35, 5.889, -11.406], [-5.481, 3.292, -11.373], [0.09, 5.101, -9.239], [-2.699, 5.129, -9.235], [-3.945, 2.59, -8.969], [-1.167, 2.529, -8.973], [-6.81, 2.502, -8.939], [-5.957, 5.21, -8.944], [-2.553, 2.553, -7.23], [0.048, 2.556, -7.205], [-5.166, 2.555, -7.21], [-4.831, 5.122, -7.116], [-2.966, 5.108, -7.118], [2.275, 5.101, -7.12], [0.409, 5.114, -7.127], [-2.566, 3.819, -6.354], [-2.546, 1.29, -6.352], [-2.589, 6.396, -6.346], [0.034, 3.829, -6.345], [-5.115, 3.805, -6.32], [0.007, 1.303, -6.318], [-5.112, 6.391, -6.26], [-1.273, 3.845, -5.455], [-1.284, 6.373, -5.453], [-6.387, 3.836, -5.413], [-3.837, 3.798, -5.399], [-1.273, 1.317, -5.401], [1.289, 3.809, -5.384], [-3.847, 6.415, -5.385], [-1.282, 5.108, -4.544], [-1.28, 2.577, -4.519], [-3.828, 2.535, -4.521], [1.274, 5.122, -4.512], [-3.83, 5.105, -4.513], [-6.386, 5.104, -4.497], [-6.383, 2.565, -4.499], [2.554, 5.115, -3.606], [-0.002, 2.557, -3.606], [-5.105, 2.553, -3.606], [-5.106, 5.106, -3.603], [-0.005, 5.114, -3.617], [-2.554, 2.555, -3.61], [-2.556, 5.106, -3.614], [0.0, 1.278, -2.71], [0.0, 3.832, -2.71], [-5.11, 3.832, -2.71], [-5.11, 6.387, -2.71], [-2.555, 1.278, -2.71], [-2.555, 3.832, -2.71], [-2.555, 6.387, -2.71], [-3.832, 6.387, -1.807], [-6.387, 3.832, -1.807], [-1.278, 6.387, -1.807], [-3.832, 3.832, -1.807], [1.278, 3.832, -1.807], [-1.278, 1.278, -1.807], [-1.278, 3.832, -1.807], [-6.387, 2.555, -0.903], [-6.387, 5.11, -0.903], [-3.832, 2.555, -0.903], [-3.832, 5.11, -0.903], [1.278, 5.11, -0.903], [-1.278, 2.555, -0.903], [-1.278, 5.11, -0.903], [-2.555, 5.11, 0.0], [-5.11, 2.555, 0.0], [0.0, 5.11, 0.0], [-2.555, 2.555, 0.0], [-5.11, 5.11, 0.0], [0.0, 0.0, 0.0], [0.0, 2.555, 0.0], [-2.555, 6.387, 0.903], [-5.11, 3.832, 0.903], [-2.555, 1.278, 0.903], [-2.555, 3.832, 0.903], [-5.11, 6.387, 0.903], [0.0, 1.278, 0.903], [0.0, 3.832, 0.903], [-1.278, 3.832, 1.807], [-1.278, 6.387, 1.807], [1.278, 3.832, 1.807], [-1.278, 1.278, 1.807], [-3.832, 3.832, 1.807], [-3.832, 6.387, 1.807], [-6.387, 3.832, 1.807], [-1.278, 5.11, 2.71], [-3.832, 2.555, 2.71], [1.278, 5.11, 2.71], [-1.278, 2.555, 2.71], [-3.832, 5.11, 2.71], [-6.387, 2.555, 2.71], [-6.387, 5.11, 2.71], [-0.0, 2.55, 3.611], [0.001, 5.109, 3.614], [-5.112, 5.114, 3.614], [-0.001, -0.002, 3.612], [-2.552, 2.56, 3.614], [-2.554, 5.109, 3.615], [-5.111, 2.549, 3.617], [-2.55, 1.282, 4.511], [-5.11, 3.833, 4.508], [-2.556, 6.383, 4.521], [-2.555, 3.834, 4.519], [0.0, 3.828, 4.511], [0.0, 1.273, 4.513], [-5.118, 6.388, 4.518], [-3.836, 3.835, 5.418], [-1.271, 3.828, 5.418], [-6.39, 3.832, 5.412], [1.27, 3.822, 5.423], [-3.824, 1.286, 5.416], [-3.842, 6.385, 5.422], [-1.275, 1.282, 5.415], [-1.265, 5.117, 6.304], [-6.41, 2.554, 6.312], [-3.837, 5.104, 6.319], [-3.83, 2.564, 6.313], [1.264, 2.556, 6.323], [-1.267, 2.54, 6.321], [1.275, 5.111, 6.333], [-2.565, 5.054, 7.208], [-5.103, 2.611, 7.202], [-0.01, 0.01, 7.22], [0.0, 5.095, 7.215], [-0.002, 2.558, 7.238], [-5.102, 5.06, 7.243], [-2.566, 2.607, 7.238], [-2.471, 3.841, 8.07], [-5.2, 3.819, 8.068], [-2.556, 6.391, 8.092], [-2.579, 1.285, 8.154], [-5.084, 6.38, 8.162], [0.03, 3.834, 8.184], [-0.037, 1.276, 8.183], [-3.798, 6.564, 8.895], [-1.312, 6.22, 8.887], [-6.33, 3.819, 8.954], [-1.343, 3.848, 8.958], [1.31, 3.811, 9.035], [-1.316, 1.296, 9.04], [-1.543, 5.384, 10.735], [-6.127, 4.991, 10.722], [-1.559, 2.663, 10.746], [-6.1, 2.222, 10.781], [1.293, 5.106, 10.806], [-3.086, 4.006, 12.914], [-4.931, 6.332, 13.069], [-0.211, 3.944, 13.089], [-4.445, 1.499, 13.125], [-6.154, 3.78, 13.168], [-1.471, 1.391, 13.234], [-3.396, 5.643, 15.441], [-4.643, 3.098, 15.473], [0.018, 0.433, 15.455], [-0.439, 5.646, 15.45], [1.253, 3.025, 15.393], [-1.741, 3.136, 15.409], [-6.175, 2.241, 17.768], [-4.974, 4.828, 17.726], [-0.262, 2.221, 17.694], [-3.186, 2.208, 17.733], [1.08, 4.748, 17.736], [-1.896, 4.766, 17.732]]}}, {"contact_face": "(111)", "contact_strains_percent": [1.2, 0.1], "area_angstrom2": 52.2, "formula": "Au41B79N72", "electron_barrier_eV": 2.94, "hole_barrier_eV": 2.84, "interface_energy_J_per_m2": 4.73, "rough_electron_barriers_at_the_semiconductors_upper_and_lower_faces_from_the_field_in_its_middle_eV": [2.71, 3.18], "k_mesh": [6, 4, 1], "largest_force_eV_per_angstrom": 0.226, "relaxation_settled": true, "thickest_mixed_layer_angstrom": 0.0, "contact_atoms": 41, "contact_atoms_over_3.6_angstrom_from_the_semiconductors": 28, "structure_from_the_learned_potential": {"lattice_angstrom": [[-5.11, 0.0, 0.0], [-2.555, -10.22, 0.0], [-0.6, 1.96, 31.995]], "species": ["Au", "Au", "Au", "Au", "Au", "Au", "Au", "Au", "Au", "Au", "Au", "Au", "Au", "B", "B", "B", "B", "B", "B", "B", "N", "N", "N", "N", "N", "N", "N", "N", "B", "B", "B", "B", "B", "B", "B", "B", "N", "N", "N", "N", "N", "N", "N", "N", "B", "B", "B", "B", "B", "B", "B", "B", "N", "N", "N", "N", "N", "N", "N", "N", "B", "B", "B", "B", "B", "B", "B", "B", "N", "N", "N", "N", "N", "N", "N", "N", "B", "B", "B", "B", "B", "B", "B", "B", "N", "N", "N", "N", "N", "N", "N", "N", "B", "B", "B", "B", "B", "B", "B", "B", "N", "N", "N", "N", "N", "N", "N", "N", "B", "B", "B", "B", "B", "B", "B", "B", "N", "N", "N", "N", "N", "N", "N", "N", "B", "B", "B", "B", "B", "B", "B", "B", "N", "N", "N", "N", "N", "N", "N", "N", "B", "B", "B", "B", "B", "B", "B", "B", "N", "N", "N", "N", "N", "N", "N", "N", "B", "B", "B", "B", "B", "B", "B", "B", "Au", "Au", "Au", "Au", "Au", "Au", "Au", "Au", "Au", "Au", "Au", "Au", "Au", "Au", "Au", "Au", "Au", "Au", "Au", "Au", "Au", "Au", "Au", "Au", "Au", "Au", "Au", "Au"], "cartesian_positions_angstrom": [[-2.509, -7.466, -11.461], [-5.064, -0.195, -11.452], [-2.525, -1.559, -11.426], [-2.47, -4.533, -11.404], [-5.066, -8.901, -11.373], [-5.086, -6.011, -11.287], [-5.044, -3.117, -11.237], [-1.791, -2.917, -9.059], [-3.871, -4.762, -9.011], [-3.831, -7.591, -8.99], [-1.273, -0.173, -8.971], [-6.381, -7.414, -8.952], [-3.838, -0.235, -8.948], [-2.558, -7.625, -7.212], [-2.568, -0.044, -7.218], [-5.104, -7.657, -7.203], [-5.108, -0.051, -7.142], [-2.41, -2.592, -7.116], [-2.951, -5.073, -7.037], [-4.766, -5.066, -6.967], [-5.113, -8.967, -6.375], [-2.555, -1.308, -6.368], [-2.553, -8.906, -6.366], [-2.566, -6.366, -6.34], [-5.121, -6.41, -6.328], [-2.551, -3.821, -6.307], [-5.103, -1.184, -6.26], [-5.127, -3.908, -6.24], [-3.868, -1.279, -5.419], [-1.226, -1.284, -5.41], [-6.386, -8.941, -5.41], [-6.393, -6.378, -5.406], [-3.832, -8.946, -5.412], [-1.243, -3.836, -5.395], [-3.878, -3.794, -5.379], [-3.842, -6.394, -5.364], [-6.39, -7.665, -4.526], [-1.284, 0.014, -4.51], [-3.833, -7.669, -4.516], [-1.278, -2.556, -4.51], [-6.37, -10.205, -4.517], [-3.837, -2.536, -4.499], [-1.285, -5.117, -4.499], [-3.834, -5.114, -4.485], [-5.109, -10.217, -3.609], [-5.116, -7.667, -3.606], [-5.115, -5.11, -3.587], [-2.545, -10.218, -3.615], [-2.55, -7.666, -3.606], [-2.556, -5.111, -3.593], [-2.55, -2.552, -3.603], [-5.118, -2.553, -3.605], [-5.11, -8.942, -2.71], [-5.11, -6.387, -2.71], [-5.11, -3.832, -2.71], [-2.555, -8.942, -2.71], [-2.555, -6.387, -2.71], [-2.555, -3.832, -2.71], [-2.555, -1.278, -2.71], [-5.11, -1.278, -2.71], [-1.278, -1.278, -1.807], [-3.832, -8.942, -1.807], [-3.832, -6.387, -1.807], [-3.832, -1.278, -1.807], [-6.387, -8.942, -1.807], [-6.387, -6.387, -1.807], [-1.278, -3.832, -1.807], [-3.832, -3.832, -1.807], [-1.278, 0.0, -0.903], [-3.832, -7.665, -0.903], [-3.832, -5.11, -0.903], [-3.832, 0.0, -0.903], [-6.387, -7.665, -0.903], [-6.387, -5.11, -0.903], [-1.278, -2.555, -0.903], [-3.832, -2.555, -0.903], [-5.11, -2.555, 0.0], [0.0, 0.0, 0.0], [-2.555, -7.665, 0.0], [-2.555, -2.555, 0.0], [-2.555, 0.0, 0.0], [-5.11, -7.665, 0.0], [-5.11, -5.11, 0.0], [-2.555, -5.11, 0.0], [-5.11, -1.278, 0.903], [-2.555, -8.942, 0.903], [-2.555, -6.387, 0.903], [-2.555, -1.278, 0.903], [-5.11, -8.942, 0.903], [-5.11, -6.387, 0.903], [-5.11, -3.832, 0.903], [-2.555, -3.832, 0.903], [-3.832, -3.832, 1.807], [-3.832, -1.278, 1.807], [-6.387, -8.942, 1.807], [-1.278, -3.832, 1.807], [-1.278, -1.278, 1.807], [-3.832, -8.942, 1.807], [-3.832, -6.387, 1.807], [-6.387, -6.387, 1.807], [-3.832, -2.555, 2.71], [-3.832, 0.0, 2.71], [-6.387, -7.665, 2.71], [-1.278, -2.555, 2.71], [-1.278, 0.0, 2.71], [-3.832, -7.665, 2.71], [-3.832, -5.11, 2.71], [-6.387, -5.11, 2.71], [-2.556, -5.103, 3.602], [-2.555, -2.554, 3.606], [-2.556, 0.0, 3.601], [-5.108, -5.108, 3.601], [-5.108, -2.557, 3.609], [0.003, -0.003, 3.602], [-2.554, -7.664, 3.601], [-5.109, -7.664, 3.6], [-5.103, -8.949, 4.507], [-2.554, -6.377, 4.504], [-5.112, -6.38, 4.506], [-2.554, -8.951, 4.505], [-2.561, -3.83, 4.519], [-5.107, -3.838, 4.519], [-2.556, -1.274, 4.516], [-5.11, -1.276, 4.518], [-3.831, -6.377, 5.392], [-6.384, -8.949, 5.391], [-6.388, -6.371, 5.396], [-3.827, -8.962, 5.396], [-1.277, -1.27, 5.41], [-3.833, -3.836, 5.42], [-1.278, -3.841, 5.407], [-3.832, -1.273, 5.415], [-3.833, -7.674, 6.262], [-6.386, -7.658, 6.269], [-1.281, -2.556, 6.306], [-3.831, -5.11, 6.329], [-1.273, -0.003, 6.333], [-6.39, -5.108, 6.33], [-3.829, 0.001, 6.326], [-3.833, -2.554, 6.335], [-5.107, -7.667, 7.122], [-2.557, -7.666, 7.12], [-2.53, -2.554, 7.204], [-5.138, -2.554, 7.2], [-2.56, -5.115, 7.235], [-5.113, -10.217, 7.234], [-5.105, -5.117, 7.227], [-5.098, 0.004, 7.232], [-2.569, -6.417, 8.096], [-5.092, -6.414, 8.09], [-2.538, -8.916, 8.095], [-5.12, -8.916, 8.101], [-5.125, -3.839, 8.155], [-2.537, -3.835, 8.16], [-2.537, -1.276, 8.163], [-5.122, -1.275, 8.16], [-3.832, -6.815, 8.829], [-6.387, -8.516, 8.837], [-3.829, -1.685, 8.934], [-3.831, -3.443, 8.938], [-6.384, -6.713, 8.926], [-3.828, -8.624, 8.94], [-1.274, -1.27, 9.031], [-1.275, -3.844, 9.028], [-6.369, -5.412, 10.675], [-3.812, -9.942, 10.681], [-1.236, -2.565, 10.794], [-3.853, -6.956, 11.024], [-3.814, -4.112, 11.037], [-6.408, -8.434, 11.042], [-3.812, -1.045, 11.049], [-5.71, -4.02, 13.319], [-0.602, -1.133, 13.326], [-5.662, -6.916, 13.358], [-3.114, -8.455, 13.364], [-3.102, -5.528, 13.412], [-3.121, -2.581, 13.421], [-5.661, -9.853, 13.429], [-4.821, -8.409, 15.788], [-2.26, -6.962, 15.788], [-4.841, -5.481, 15.78], [-2.285, -1.119, 15.798], [-7.4, -9.887, 15.786], [-2.279, -4.041, 15.787], [-4.849, -2.573, 15.793], [-3.979, -9.905, 18.185], [-6.531, -8.406, 18.173], [-3.979, -6.956, 18.155], [-1.422, -2.581, 18.213], [-3.995, -1.11, 18.211], [-1.41, -5.477, 18.198], [-3.986, -4.02, 18.186]]}, "structure_relaxed_in_r2scan": {"lattice_angstrom": [[-5.11, 0.0, 0.0], [-2.555, -10.22, 0.0], [-0.546, 2.046, 31.864]], "species": ["Au", "Au", "Au", "Au", "Au", "Au", "Au", "Au", "Au", "Au", "Au", "Au", "Au", "B", "B", "B", "B", "B", "B", "B", "N", "N", "N", "N", "N", "N", "N", "N", "B", "B", "B", "B", "B", "B", "B", "B", "N", "N", "N", "N", "N", "N", "N", "N", "B", "B", "B", "B", "B", "B", "B", "B", "N", "N", "N", "N", "N", "N", "N", "N", "B", "B", "B", "B", "B", "B", "B", "B", "N", "N", "N", "N", "N", "N", "N", "N", "B", "B", "B", "B", "B", "B", "B", "B", "N", "N", "N", "N", "N", "N", "N", "N", "B", "B", "B", "B", "B", "B", "B", "B", "N", "N", "N", "N", "N", "N", "N", "N", "B", "B", "B", "B", "B", "B", "B", "B", "N", "N", "N", "N", "N", "N", "N", "N", "B", "B", "B", "B", "B", "B", "B", "B", "N", "N", "N", "N", "N", "N", "N", "N", "B", "B", "B", "B", "B", "B", "B", "B", "N", "N", "N", "N", "N", "N", "N", "N", "B", "B", "B", "B", "B", "B", "B", "B", "Au", "Au", "Au", "Au", "Au", "Au", "Au", "Au", "Au", "Au", "Au", "Au", "Au", "Au", "Au", "Au", "Au", "Au", "Au", "Au", "Au", "Au", "Au", "Au", "Au", "Au", "Au", "Au"], "cartesian_positions_angstrom": [[-2.557, -7.504, -11.496], [-5.078, -0.239, -11.48], [-2.548, -1.595, -11.426], [-2.493, -4.564, -11.391], [-5.1, -8.943, -11.356], [-5.153, -6.045, -11.254], [-5.049, -3.162, -11.179], [-1.788, -2.978, -9.063], [-3.941, -4.756, -9.005], [-3.835, -7.591, -8.985], [-1.251, -0.216, -8.971], [-6.388, -7.448, -8.978], [-3.815, -0.223, -8.97], [-2.556, -7.635, -7.225], [-2.556, -0.044, -7.229], [-5.125, -7.66, -7.22], [-5.09, -0.063, -7.172], [-2.404, -2.591, -7.141], [-2.93, -5.072, -7.064], [-4.781, -5.071, -6.997], [-5.112, -8.958, -6.376], [-2.54, -1.305, -6.366], [-2.554, -8.918, -6.378], [-2.562, -6.371, -6.353], [-5.128, -6.41, -6.349], [-2.557, -3.824, -6.31], [-5.101, -1.194, -6.284], [-5.11, -3.918, -6.254], [-3.869, -1.286, -5.446], [-1.218, -1.282, -5.439], [-6.39, -8.944, -5.436], [-6.391, -6.375, -5.425], [-3.831, -8.949, -5.438], [-1.235, -3.849, -5.41], [-3.872, -3.789, -5.399], [-3.841, -6.397, -5.386], [-6.39, -7.664, -4.531], [-1.281, 0.011, -4.521], [-3.833, -7.672, -4.522], [-1.271, -2.552, -4.52], [-6.372, -10.204, -4.523], [-3.84, -2.542, -4.508], [-1.289, -5.125, -4.506], [-3.826, -5.118, -4.493], [-5.107, -10.214, -3.62], [-5.113, -7.668, -3.612], [-5.113, -5.113, -3.609], [-2.55, -10.218, -3.621], [-2.553, -7.669, -3.611], [-2.554, -5.114, -3.605], [-2.553, -2.55, -3.622], [-5.114, -2.55, -3.614], [-5.11, -8.942, -2.71], [-5.11, -6.387, -2.71], [-5.11, -3.832, -2.71], [-2.555, -8.942, -2.71], [-2.555, -6.387, -2.71], [-2.555, -3.832, -2.71], [-2.555, -1.278, -2.71], [-5.11, -1.278, -2.71], [-1.278, -1.278, -1.807], [-3.832, -8.942, -1.807], [-3.832, -6.387, -1.807], [-3.832, -1.278, -1.807], [-6.387, -8.942, -1.807], [-6.387, -6.387, -1.807], [-1.278, -3.832, -1.807], [-3.832, -3.832, -1.807], [-1.278, 0.0, -0.903], [-3.832, -7.665, -0.903], [-3.832, -5.11, -0.903], [-3.832, 0.0, -0.903], [-6.387, -7.665, -0.903], [-6.387, -5.11, -0.903], [-1.278, -2.555, -0.903], [-3.832, -2.555, -0.903], [-5.11, -2.555, 0.0], [0.0, 0.0, 0.0], [-2.555, -7.665, 0.0], [-2.555, -2.555, 0.0], [-2.555, 0.0, 0.0], [-5.11, -7.665, 0.0], [-5.11, -5.11, 0.0], [-2.555, -5.11, 0.0], [-5.11, -1.278, 0.903], [-2.555, -8.942, 0.903], [-2.555, -6.387, 0.903], [-2.555, -1.278, 0.903], [-5.11, -8.942, 0.903], [-5.11, -6.387, 0.903], [-5.11, -3.832, 0.903], [-2.555, -3.832, 0.903], [-3.832, -3.832, 1.807], [-3.832, -1.278, 1.807], [-6.387, -8.942, 1.807], [-1.278, -3.832, 1.807], [-1.278, -1.278, 1.807], [-3.832, -8.942, 1.807], [-3.832, -6.387, 1.807], [-6.387, -6.387, 1.807], [-3.832, -2.555, 2.71], [-3.832, 0.0, 2.71], [-6.387, -7.665, 2.71], [-1.278, -2.555, 2.71], [-1.278, 0.0, 2.71], [-3.832, -7.665, 2.71], [-3.832, -5.11, 2.71], [-6.387, -5.11, 2.71], [-2.556, -5.106, 3.606], [-2.555, -2.552, 3.614], [-2.556, -0.006, 3.608], [-5.11, -5.106, 3.607], [-5.11, -2.55, 3.614], [0.0, -0.005, 3.607], [-2.555, -7.661, 3.608], [-5.11, -7.662, 3.608], [-5.111, -8.952, 4.504], [-2.553, -6.375, 4.508], [-5.112, -6.376, 4.506], [-2.554, -8.951, 4.503], [-2.557, -3.831, 4.517], [-5.109, -3.83, 4.515], [-2.558, -1.278, 4.526], [-5.109, -1.275, 4.524], [-3.833, -6.372, 5.397], [-6.387, -8.951, 5.399], [-6.387, -6.371, 5.403], [-3.832, -8.951, 5.398], [-1.278, -1.274, 5.426], [-3.834, -3.833, 5.423], [-1.278, -3.836, 5.417], [-3.834, -1.278, 5.433], [-3.833, -7.664, 6.269], [-6.386, -7.66, 6.27], [-1.278, -2.559, 6.32], [-3.832, -5.104, 6.334], [-1.28, 0.004, 6.335], [-6.388, -5.105, 6.337], [-3.835, -0.0, 6.335], [-3.834, -2.56, 6.342], [-5.11, -7.664, 7.143], [-2.555, -7.665, 7.141], [-2.53, -2.552, 7.229], [-5.137, -2.552, 7.228], [-2.562, -5.114, 7.252], [-5.12, -10.212, 7.252], [-5.102, -5.114, 7.251], [-5.106, 0.007, 7.251], [-2.564, -6.42, 8.097], [-5.099, -6.419, 8.099], [-2.549, -8.908, 8.1], [-5.124, -8.908, 8.101], [-5.124, -3.836, 8.164], [-2.538, -3.836, 8.165], [-2.545, -1.27, 8.168], [-5.129, -1.272, 8.166], [-3.83, -6.771, 8.859], [-6.392, -8.554, 8.862], [-3.837, -1.649, 8.962], [-3.831, -3.461, 8.958], [-6.388, -6.664, 8.954], [-3.836, -8.654, 8.954], [-1.281, -1.243, 9.047], [-1.278, -3.868, 9.048], [-6.375, -5.404, 10.694], [-3.815, -9.928, 10.692], [-1.265, -2.555, 10.813], [-3.817, -6.913, 10.999], [-3.816, -4.051, 11.057], [-6.386, -8.434, 11.003], [-3.823, -1.057, 11.058], [-5.698, -4.006, 13.302], [-0.588, -1.114, 13.304], [-5.646, -6.896, 13.296], [-3.085, -8.436, 13.316], [-3.068, -5.504, 13.391], [-3.11, -2.558, 13.427], [-5.616, -9.838, 13.402], [-4.776, -8.374, 15.716], [-2.221, -6.944, 15.732], [-4.822, -5.457, 15.702], [-2.281, -1.084, 15.754], [-7.376, -9.859, 15.718], [-2.27, -4.023, 15.75], [-4.846, -2.547, 15.742], [-3.946, -9.891, 18.102], [-6.493, -8.376, 18.058], [-3.953, -6.925, 18.044], [-1.398, -2.54, 18.12], [-3.976, -1.082, 18.127], [-1.362, -5.433, 18.1], [-3.974, -3.975, 18.102]]}}, {"contact_face": "(100)", "contact_strains_percent": [-2.0, -2.0], "area_angstrom2": 32.6, "formula": "Au27B44N40", "electron_barrier_eV": 3.4, "hole_barrier_eV": 2.38, "interface_energy_J_per_m2": 4.7, "rough_electron_barriers_at_the_semiconductors_upper_and_lower_faces_from_the_field_in_its_middle_eV": [2.93, 3.88], "k_mesh": [6, 6, 1], "largest_force_eV_per_angstrom": 0.312, "relaxation_settled": true, "thickest_mixed_layer_angstrom": 0.0, "contact_atoms": 27, "contact_atoms_over_3.6_angstrom_from_the_semiconductors": 20, "structure_from_the_learned_potential": {"lattice_angstrom": [[2.555, 5.11, 0.0], [-5.11, 2.555, 0.0], [1.3, 0.65, 31.149]], "species": ["Au", "Au", "Au", "Au", "Au", "Au", "Au", "B", "B", "B", "B", "N", "N", "N", "N", "N", "B", "B", "B", "B", "B", "N", "N", "N", "N", "N", "B", "B", "B", "B", "B", "N", "N", "N", "N", "N", "B", "B", "B", "B", "B", "N", "N", "N", "N", "N", "B", "B", "B", "B", "B", "N", "N", "N", "N", "N", "B", "B", "B", "B", "B", "N", "N", "N", "N", "N", "B", "B", "B", "B", "B", "N", "N", "N", "N", "N", "B", "B", "B", "B", "B", "N", "N", "N", "N", "N", "B", "B", "B", "B", "B", "Au", "Au", "Au", "Au", "Au", "Au", "Au", "Au", "Au", "Au", "Au", "Au", "Au", "Au", "Au", "Au", "Au", "Au", "Au", "Au"], "cartesian_positions_angstrom": [[0.035, 4.523, -11.251], [-2.595, 5.7, -11.245], [-3.857, 3.117, -11.131], [-1.254, 1.995, -11.125], [1.539, 5.315, -8.954], [1.008, 2.348, -8.951], [-1.277, 5.107, -8.874], [0.005, 5.139, -7.157], [-2.558, 5.079, -7.158], [2.383, 5.142, -7.09], [0.158, 2.524, -7.09], [-2.553, 6.426, -6.353], [-0.006, 3.794, -6.347], [-0.004, 1.278, -6.306], [0.01, 6.285, -6.275], [-2.568, 3.932, -6.277], [-1.225, 6.39, -5.428], [-1.331, 3.829, -5.428], [-1.336, 1.285, -5.394], [-3.776, 3.826, -5.397], [1.28, 3.832, -5.368], [-1.292, 2.56, -4.511], [-3.824, 2.55, -4.515], [1.276, 5.101, -4.494], [1.273, 2.562, -4.497], [-1.281, 5.109, -4.5], [-0.012, 5.11, -3.601], [-2.558, 2.556, -3.604], [-2.55, 5.11, -3.602], [0.005, -0.003, -3.608], [-0.007, 2.558, -3.609], [0.0, 6.387, -2.71], [-2.555, 3.832, -2.71], [-2.555, 6.387, -2.71], [0.0, 1.278, -2.71], [0.0, 3.832, -2.71], [1.278, 3.832, -1.807], [-1.278, 1.278, -1.807], [-1.278, 3.832, -1.807], [-1.278, 6.387, -1.807], [-3.832, 3.832, -1.807], [1.278, 5.11, -0.903], [-1.278, 2.555, -0.903], [-1.278, 5.11, -0.903], [-3.832, 2.555, -0.903], [-3.832, 5.11, -0.903], [-2.555, 5.11, 0.0], [0.0, 0.0, 0.0], [0.0, 2.555, 0.0], [0.0, 5.11, 0.0], [-2.555, 2.555, 0.0], [-2.555, 6.387, 0.903], [0.0, 1.278, 0.903], [0.0, 3.832, 0.903], [0.0, 6.387, 0.903], [-2.555, 3.832, 0.903], [-1.278, 3.832, 1.807], [-1.278, 6.387, 1.807], [-3.832, 3.832, 1.807], [1.278, 3.832, 1.807], [-1.278, 1.278, 1.807], [-1.278, 5.11, 2.71], [-3.832, 2.555, 2.71], [-3.832, 5.11, 2.71], [1.278, 5.11, 2.71], [-1.278, 2.555, 2.71], [-0.0, 2.552, 3.603], [0.004, 5.111, 3.609], [-2.555, 2.552, 3.609], [-2.553, 5.107, 3.609], [-0.003, -0.005, 3.609], [-0.014, 1.271, 4.504], [0.019, 3.834, 4.504], [-2.552, 3.829, 4.509], [-2.552, 6.382, 4.516], [-2.558, 1.277, 4.52], [-3.861, 3.819, 5.376], [-1.244, 3.831, 5.376], [1.289, 3.812, 5.411], [-1.284, 1.289, 5.41], [-1.279, 6.378, 5.417], [-1.257, 2.571, 6.315], [-1.258, 5.095, 6.316], [-3.847, 2.552, 6.313], [1.263, 2.528, 6.312], [1.284, 5.105, 6.368], [-2.553, 4.72, 7.141], [-2.553, 2.927, 7.143], [0.004, 2.544, 7.193], [-0.01, 5.108, 7.204], [-2.534, 7.658, 7.205], [-2.575, 6.013, 8.882], [-2.538, 1.629, 8.878], [-0.178, 3.905, 8.955], [0.18, 1.185, 8.958], [-2.541, 3.823, 10.897], [1.29, 5.102, 11.285], [0.013, 2.546, 11.39], [-1.265, 6.38, 11.441], [-1.913, 1.93, 13.485], [-4.454, 3.205, 13.477], [-0.627, 4.453, 13.479], [-3.17, 5.73, 13.484], [1.289, 5.122, 15.65], [-1.259, 6.381, 15.623], [0.015, 2.56, 15.621], [-2.538, 3.832, 15.632], [-3.18, 5.751, 17.757], [-0.621, 4.461, 17.804], [-4.447, 3.208, 17.757], [-1.9, 1.945, 17.801]]}, "structure_relaxed_in_r2scan": {"lattice_angstrom": [[2.555, 5.11, 0.0], [-5.11, 2.555, 0.0], [1.308, 0.651, 30.755]], "species": ["Au", "Au", "Au", "Au", "Au", "Au", "Au", "B", "B", "B", "B", "N", "N", "N", "N", "N", "B", "B", "B", "B", "B", "N", "N", "N", "N", "N", "B", "B", "B", "B", "B", "N", "N", "N", "N", "N", "B", "B", "B", "B", "B", "N", "N", "N", "N", "N", "B", "B", "B", "B", "B", "N", "N", "N", "N", "N", "B", "B", "B", "B", "B", "N", "N", "N", "N", "N", "B", "B", "B", "B", "B", "N", "N", "N", "N", "N", "B", "B", "B", "B", "B", "N", "N", "N", "N", "N", "B", "B", "B", "B", "B", "Au", "Au", "Au", "Au", "Au", "Au", "Au", "Au", "Au", "Au", "Au", "Au", "Au", "Au", "Au", "Au", "Au", "Au", "Au", "Au"], "cartesian_positions_angstrom": [[0.026, 4.483, -11.216], [-2.569, 5.747, -11.212], [-3.836, 3.151, -11.118], [-1.26, 1.966, -11.118], [1.662, 5.255, -9.006], [0.92, 2.408, -8.997], [-1.263, 5.114, -8.873], [-0.017, 5.144, -7.157], [-2.532, 5.077, -7.163], [2.419, 5.137, -7.113], [0.158, 2.534, -7.106], [-2.542, 6.425, -6.366], [0.002, 3.799, -6.36], [0.01, 1.279, -6.324], [0.017, 6.29, -6.294], [-2.561, 3.932, -6.296], [-1.221, 6.389, -5.44], [-1.324, 3.831, -5.44], [-1.323, 1.284, -5.422], [-3.772, 3.832, -5.416], [1.288, 3.839, -5.394], [-1.286, 2.555, -4.523], [-3.819, 2.556, -4.525], [1.287, 5.105, -4.51], [1.275, 2.573, -4.511], [-1.273, 5.11, -4.502], [-0.0, 5.108, -3.611], [-2.553, 2.555, -3.616], [-2.547, 5.112, -3.612], [0.008, -0.003, -3.617], [-0.002, 2.558, -3.617], [0.0, 6.387, -2.71], [-2.555, 3.832, -2.71], [-2.555, 6.387, -2.71], [0.0, 1.278, -2.71], [0.0, 3.832, -2.71], [1.278, 3.832, -1.807], [-1.278, 1.278, -1.807], [-1.278, 3.832, -1.807], [-1.278, 6.387, -1.807], [-3.832, 3.832, -1.807], [1.278, 5.11, -0.903], [-1.278, 2.555, -0.903], [-1.278, 5.11, -0.903], [-3.832, 2.555, -0.903], [-3.832, 5.11, -0.903], [-2.555, 5.11, 0.0], [0.0, 0.0, 0.0], [0.0, 2.555, 0.0], [0.0, 5.11, 0.0], [-2.555, 2.555, 0.0], [-2.555, 6.387, 0.903], [0.0, 1.278, 0.903], [0.0, 3.832, 0.903], [0.0, 6.387, 0.903], [-2.555, 3.832, 0.903], [-1.278, 3.832, 1.807], [-1.278, 6.387, 1.807], [-3.832, 3.832, 1.807], [1.278, 3.832, 1.807], [-1.278, 1.278, 1.807], [-1.278, 5.11, 2.71], [-3.832, 2.555, 2.71], [-3.832, 5.11, 2.71], [1.278, 5.11, 2.71], [-1.278, 2.555, 2.71], [0.0, 2.55, 3.605], [0.006, 5.118, 3.608], [-2.554, 2.563, 3.612], [-2.556, 5.111, 3.612], [-0.005, -0.009, 3.608], [-0.013, 1.266, 4.505], [0.007, 3.838, 4.499], [-2.558, 3.838, 4.518], [-2.552, 6.386, 4.527], [-2.556, 1.282, 4.52], [-3.868, 3.827, 5.398], [-1.245, 3.843, 5.396], [1.278, 3.816, 5.419], [-1.284, 1.292, 5.424], [-1.275, 6.394, 5.43], [-1.253, 2.569, 6.309], [-1.257, 5.119, 6.314], [-3.861, 2.554, 6.322], [1.255, 2.544, 6.311], [1.272, 5.107, 6.368], [-2.559, 4.748, 7.131], [-2.552, 2.919, 7.125], [0.001, 2.557, 7.191], [-0.02, 5.128, 7.206], [-2.546, 7.649, 7.206], [-2.651, 5.955, 8.936], [-2.461, 1.712, 8.929], [-0.353, 3.954, 8.943], [0.337, 1.156, 8.942], [-2.528, 3.83, 11.067], [1.302, 5.116, 11.208], [0.036, 2.561, 11.328], [-1.261, 6.391, 11.342], [-1.894, 1.931, 13.336], [-4.438, 3.206, 13.335], [-0.615, 4.478, 13.332], [-3.163, 5.757, 13.348], [1.303, 5.126, 15.428], [-1.243, 6.397, 15.431], [0.027, 2.571, 15.416], [-2.521, 3.84, 15.417], [-3.169, 5.754, 17.485], [-0.619, 4.474, 17.523], [-4.429, 3.217, 17.478], [-1.869, 1.941, 17.526]]}}, {"contact_face": "(111)", "contact_strains_percent": [5.1, 1.2], "area_angstrom2": 39.2, "formula": "Au30B60N54", "electron_barrier_eV": 2.67, "hole_barrier_eV": 3.11, "interface_energy_J_per_m2": 4.8, "rough_electron_barriers_at_the_semiconductors_upper_and_lower_faces_from_the_field_in_its_middle_eV": [2.96, 2.38], "k_mesh": [6, 4, 1], "largest_force_eV_per_angstrom": 0.214, "relaxation_settled": true, "thickest_mixed_layer_angstrom": 0.0, "contact_atoms": 30, "contact_atoms_over_3.6_angstrom_from_the_semiconductors": 20, "structure_from_the_learned_potential": {"lattice_angstrom": [[-5.11, 0.0, 0.0], [-2.555, -7.665, 0.0], [-0.876, 2.029, 31.639]], "species": ["Au", "Au", "Au", "Au", "Au", "Au", "Au", "Au", "Au", "Au", "B", "B", "B", "B", "B", "B", "N", "N", "N", "N", "N", "N", "B", "B", "B", "B", "B", "B", "N", "N", "N", "N", "N", "N", "B", "B", "B", "B", "B", "B", "N", "N", "N", "N", "N", "N", "B", "B", "B", "B", "B", "B", "N", "N", "N", "N", "N", "N", "B", "B", "B", "B", "B", "B", "N", "N", "N", "N", "N", "N", "B", "B", "B", "B", "B", "B", "N", "N", "N", "N", "N", "N", "B", "B", "B", "B", "B", "B", "N", "N", "N", "N", "N", "N", "B", "B", "B", "B", "B", "B", "N", "N", "N", "N", "N", "N", "B", "B", "B", "B", "B", "B", "N", "N", "N", "N", "N", "N", "B", "B", "B", "B", "B", "B", "Au", "Au", "Au", "Au", "Au", "Au", "Au", "Au", "Au", "Au", "Au", "Au", "Au", "Au", "Au", "Au", "Au", "Au", "Au", "Au"], "cartesian_positions_angstrom": [[-2.389, -2.036, -11.412], [-4.942, -0.517, -11.414], [-4.933, -6.638, -11.372], [-4.935, -3.578, -11.373], [-2.298, -5.109, -11.321], [-3.922, -5.108, -9.095], [-3.822, -2.413, -9.001], [-1.268, -0.139, -9.0], [-6.379, -7.24, -8.931], [-1.268, -2.98, -8.931], [-2.575, -7.653, -7.21], [-2.576, -2.565, -7.21], [-5.084, -2.57, -7.205], [-5.084, -7.639, -7.203], [-2.968, -5.113, -7.023], [-4.726, -5.104, -7.031], [-2.551, -1.272, -6.364], [-5.112, -1.277, -6.359], [-2.562, -6.399, -6.321], [-2.563, -3.823, -6.326], [-5.107, -3.818, -6.312], [-5.1, -6.39, -6.314], [-3.83, -1.268, -5.418], [-6.385, -6.381, -5.409], [-1.278, -1.285, -5.416], [-6.391, -3.833, -5.409], [-3.832, -6.406, -5.36], [-3.833, -3.809, -5.36], [-6.39, -7.665, -4.521], [-1.279, -2.553, -4.523], [-6.389, -5.107, -4.517], [-1.277, -0.013, -4.505], [-3.834, -2.54, -4.505], [-3.833, -5.108, -4.498], [-5.115, -5.109, -3.601], [-5.119, -2.546, -3.603], [-2.551, -5.109, -3.601], [-2.548, -2.547, -3.604], [-2.562, -0.008, -3.601], [0.006, -0.008, -3.6], [-5.11, -3.832, -2.71], [-5.11, -1.278, -2.71], [-2.555, -3.832, -2.71], [-2.555, -1.278, -2.71], [-5.11, -6.387, -2.71], [-2.555, -6.387, -2.71], [-3.832, -6.387, -1.807], [-3.832, -3.832, -1.807], [-6.387, -6.387, -1.807], [-1.278, -3.832, -1.807], [-1.278, -1.278, -1.807], [-3.832, -1.278, -1.807], [-3.832, -5.11, -0.903], [-3.832, -2.555, -0.903], [-6.387, -5.11, -0.903], [-1.278, -2.555, -0.903], [-1.278, 0.0, -0.903], [-3.832, 0.0, -0.903], [0.0, 0.0, 0.0], [-2.555, -5.11, 0.0], [-2.555, 0.0, 0.0], [-5.11, -5.11, 0.0], [-5.11, -2.555, 0.0], [-2.555, -2.555, 0.0], [-2.555, -6.387, 0.903], [-2.555, -3.832, 0.903], [-5.11, -6.387, 0.903], [-5.11, -3.832, 0.903], [-5.11, -1.278, 0.903], [-2.555, -1.278, 0.903], [-3.832, -1.278, 1.807], [-6.387, -6.387, 1.807], [-1.278, -1.278, 1.807], [-3.832, -6.387, 1.807], [-3.832, -3.832, 1.807], [-1.278, -3.832, 1.807], [-3.832, 0.0, 2.71], [-6.387, -5.11, 2.71], [-1.278, 0.0, 2.71], [-3.832, -5.11, 2.71], [-3.832, -2.555, 2.71], [-1.278, -2.555, 2.71], [-2.555, -2.548, 3.602], [-2.556, 0.001, 3.605], [-5.108, -2.549, 3.602], [0.003, 0.0, 3.604], [-2.552, -5.112, 3.603], [-5.112, -5.114, 3.603], [-5.104, -3.831, 4.502], [-2.556, -3.83, 4.503], [-2.552, -1.267, 4.518], [-5.108, -6.397, 4.514], [-5.109, -1.268, 4.515], [-2.55, -6.397, 4.514], [-3.829, -3.825, 5.388], [-1.275, -3.832, 5.387], [-1.273, -1.263, 5.41], [-6.382, -6.394, 5.409], [-3.829, -6.395, 5.407], [-3.831, -1.271, 5.41], [-3.83, -5.11, 6.271], [-1.277, -2.544, 6.28], [-3.836, -2.547, 6.29], [-6.386, -5.119, 6.294], [-6.384, -7.665, 6.355], [-1.278, 0.002, 6.351], [-5.131, -2.566, 7.166], [-5.081, -5.096, 7.162], [-2.58, -5.092, 7.161], [-2.537, -2.563, 7.162], [-5.106, 0.002, 7.264], [-2.555, 0.006, 7.265], [-5.108, -3.832, 8.041], [-2.554, -3.829, 8.037], [-5.091, -6.347, 8.166], [-5.123, -1.31, 8.166], [-2.563, -6.346, 8.16], [-2.542, -1.308, 8.165], [-6.388, -4.118, 8.885], [-3.83, -3.544, 8.887], [-3.831, -1.755, 8.916], [-6.383, -5.907, 8.918], [-3.826, -6.298, 9.04], [-1.278, -1.363, 9.042], [-3.817, -4.766, 10.694], [-1.263, -2.903, 10.695], [-1.262, -0.001, 10.769], [-6.392, -6.27, 11.088], [-3.838, -1.417, 11.092], [-5.703, -4.513, 13.203], [-3.146, -3.172, 13.206], [-3.202, -6.149, 13.264], [-0.645, -1.533, 13.266], [-3.137, -0.01, 13.428], [-4.927, -0.012, 15.633], [-4.897, -6.096, 15.623], [-2.334, -4.61, 15.587], [-4.891, -3.075, 15.585], [-2.343, -1.588, 15.624], [-4.081, -1.566, 17.927], [-1.532, -0.017, 17.924], [-6.633, -6.133, 17.918], [-4.072, -4.586, 17.93], [-1.515, -3.084, 17.936]]}, "structure_relaxed_in_r2scan": {"lattice_angstrom": [[-5.11, 0.0, 0.0], [-2.555, -7.665, 0.0], [-1.221, 1.912, 31.368]], "species": ["Au", "Au", "Au", "Au", "Au", "Au", "Au", "Au", "Au", "Au", "B", "B", "B", "B", "B", "B", "N", "N", "N", "N", "N", "N", "B", "B", "B", "B", "B", "B", "N", "N", "N", "N", "N", "N", "B", "B", "B", "B", "B", "B", "N", "N", "N", "N", "N", "N", "B", "B", "B", "B", "B", "B", "N", "N", "N", "N", "N", "N", "B", "B", "B", "B", "B", "B", "N", "N", "N", "N", "N", "N", "B", "B", "B", "B", "B", "B", "N", "N", "N", "N", "N", "N", "B", "B", "B", "B", "B", "B", "N", "N", "N", "N", "N", "N", "B", "B", "B", "B", "B", "B", "N", "N", "N", "N", "N", "N", "B", "B", "B", "B", "B", "B", "N", "N", "N", "N", "N", "N", "B", "B", "B", "B", "B", "B", "Au", "Au", "Au", "Au", "Au", "Au", "Au", "Au", "Au", "Au", "Au", "Au", "Au", "Au", "Au", "Au", "Au", "Au", "Au", "Au"], "cartesian_positions_angstrom": [[-2.144, -1.924, -11.298], [-4.695, -0.549, -11.307], [-4.63, -6.6, -11.394], [-4.659, -3.529, -11.376], [-1.942, -5.098, -11.18], [-3.796, -5.11, -9.125], [-3.803, -2.228, -8.974], [-1.262, -0.337, -8.978], [-6.373, -6.816, -8.912], [-1.248, -3.421, -8.908], [-2.549, -7.644, -7.225], [-2.546, -2.577, -7.224], [-5.099, -2.575, -7.227], [-5.103, -7.645, -7.228], [-2.908, -5.109, -7.1], [-4.769, -5.109, -7.109], [-2.55, -1.278, -6.357], [-5.106, -1.278, -6.357], [-2.574, -6.392, -6.318], [-2.573, -3.827, -6.315], [-5.089, -3.825, -6.317], [-5.089, -6.393, -6.316], [-3.829, -1.276, -5.436], [-6.386, -6.378, -5.436], [-1.274, -1.278, -5.434], [-6.384, -3.842, -5.433], [-3.832, -6.407, -5.382], [-3.832, -3.814, -5.381], [-6.384, -7.663, -4.53], [-1.276, -2.557, -4.527], [-6.386, -5.111, -4.523], [-1.276, -0.011, -4.507], [-3.83, -2.543, -4.51], [-3.829, -5.111, -4.503], [-5.107, -5.11, -3.608], [-5.11, -2.551, -3.611], [-2.553, -5.11, -3.607], [-2.551, -2.551, -3.61], [-2.557, -0.004, -3.611], [0.006, -0.004, -3.612], [-5.11, -3.832, -2.71], [-5.11, -1.278, -2.71], [-2.555, -3.832, -2.71], [-2.555, -1.278, -2.71], [-5.11, -6.387, -2.71], [-2.555, -6.387, -2.71], [-3.832, -6.387, -1.807], [-3.832, -3.832, -1.807], [-6.387, -6.387, -1.807], [-1.278, -3.832, -1.807], [-1.278, -1.278, -1.807], [-3.832, -1.278, -1.807], [-3.832, -5.11, -0.903], [-3.832, -2.555, -0.903], [-6.387, -5.11, -0.903], [-1.278, -2.555, -0.903], [-1.278, 0.0, -0.903], [-3.832, 0.0, -0.903], [0.0, 0.0, 0.0], [-2.555, -5.11, 0.0], [-2.555, 0.0, 0.0], [-5.11, -5.11, 0.0], [-5.11, -2.555, 0.0], [-2.555, -2.555, 0.0], [-2.555, -6.387, 0.903], [-2.555, -3.832, 0.903], [-5.11, -6.387, 0.903], [-5.11, -3.832, 0.903], [-5.11, -1.278, 0.903], [-2.555, -1.278, 0.903], [-3.832, -1.278, 1.807], [-6.387, -6.387, 1.807], [-1.278, -1.278, 1.807], [-3.832, -6.387, 1.807], [-3.832, -3.832, 1.807], [-1.278, -3.832, 1.807], [-3.832, 0.0, 2.71], [-6.387, -5.11, 2.71], [-1.278, 0.0, 2.71], [-3.832, -5.11, 2.71], [-3.832, -2.555, 2.71], [-1.278, -2.555, 2.71], [-2.555, -2.555, 3.614], [-2.556, -0.004, 3.614], [-5.11, -2.549, 3.615], [0.001, -0.005, 3.615], [-2.555, -5.113, 3.614], [-5.11, -5.109, 3.615], [-5.11, -3.829, 4.51], [-2.558, -3.834, 4.509], [-2.554, -1.273, 4.518], [-5.114, -6.396, 4.513], [-5.111, -1.27, 4.524], [-2.557, -6.398, 4.516], [-3.833, -3.827, 5.405], [-1.279, -3.839, 5.405], [-1.279, -1.269, 5.426], [-6.389, -6.397, 5.425], [-3.837, -6.396, 5.422], [-3.83, -1.271, 5.43], [-3.833, -5.112, 6.291], [-1.277, -2.552, 6.292], [-3.834, -2.55, 6.308], [-6.388, -5.121, 6.304], [-6.388, -7.663, 6.363], [-1.276, -0.0, 6.354], [-5.134, -2.567, 7.196], [-5.088, -5.101, 7.196], [-2.577, -5.098, 7.195], [-2.532, -2.567, 7.194], [-5.106, 0.003, 7.282], [-2.558, 0.003, 7.279], [-5.107, -3.832, 8.066], [-2.555, -3.831, 8.067], [-5.104, -6.354, 8.165], [-5.12, -1.31, 8.162], [-2.567, -6.352, 8.165], [-2.547, -1.31, 8.163], [-6.386, -4.107, 8.914], [-3.833, -3.574, 8.92], [-3.834, -1.706, 8.926], [-6.389, -5.95, 8.933], [-3.835, -6.318, 9.048], [-1.28, -1.349, 9.045], [-3.812, -4.77, 10.723], [-1.271, -2.911, 10.721], [-1.277, -0.007, 10.735], [-6.386, -6.261, 11.071], [-3.824, -1.46, 11.063], [-5.65, -4.531, 13.144], [-3.1, -3.204, 13.144], [-3.174, -6.187, 13.214], [-0.628, -1.558, 13.206], [-3.089, -0.049, 13.372], [-4.929, -0.075, 15.523], [-4.904, -6.107, 15.526], [-2.319, -4.671, 15.464], [-4.856, -3.104, 15.496], [-2.346, -1.665, 15.504], [-4.057, -1.652, 17.83], [-1.597, -0.079, 17.727], [-6.707, -6.206, 17.751], [-4.046, -4.651, 17.795], [-1.516, -3.141, 17.734]]}}], "notes_on_the_results": {"known_limit": "This design's search didn't favour stoichiometric faces.", "notes": ["the chemical potentials given are in the middle of the range that the two crystals allow; the search could add or remove atoms at those, as if from a reservoir, and the interface energy includes what that gained; had the two crystals been their only source, with pure elements left over, the same cells would give about 6.1 J/m², or less if those elements reacted in turn"]}, "run_times": ["structure search with the learned potential PET-MAD, 4 runs (111 to 192 atoms): 596 to 950 s each on 16 vCPUs (AMD EPYC).", "r²SCAN relaxation in our DFT code, 4 runs (111 to 192 atoms): 119 to 583 s each on 16 vCPUs (AMD EPYC, Intel Xeon).", "r²SCAN single point in our DFT code (167 atoms): 469 s on 16 vCPUs (AMD EPYC).", "r²SCAN single point in our DFT code, 3 runs (111 to 192 atoms): 80 to 209 s each on 16 vCPUs (AMD EPYC)."]}